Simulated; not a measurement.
{"formula": "Tl2SnS3", "space_group": "C2/m", "property": "a U for most anions' p and metals' d shells, and the gap", "method": {"name": "ACBN0, starting from the crystal as relaxed in r²SCAN+rVV10", "program": "Octopus 16.4; Quantum ESPRESSO 7.5", "run_in": "PBEsol+U by ACBN0", "as_run": ["Octopus calculated a U, less its J, for each shell below, from its own orbitals and occupations by ACBN0, self-consistently in PBEsol, without spin or spin–orbit coupling and with no atom moved."], "by_quantity": ["band gap: PBEsol with ACBN0's U's"], "in_general": "ACBN0 gives most anions' p shells and most metals' filled or filling d shells a U, from their Hartree–Fock energy, self-consistently in PBEsol without spin–orbit coupling. Its orbitals aren't orthogonalised, which can change gaps by 1 eV. A magnet starts from its ground state's order, and its orbitals' states aren't searched. On 67 crystals, four magnetic, our tests missed measured gaps by 0.5 eV on average, and by up to 2.4. Octopus calculates the U's and the bands, and Quantum ESPRESSO checks the gap with the same U's. Our own scripts read the gaps from them."}, "notes": ["Octopus calculated a U, less its J, for each shell below, from its own orbitals and occupations by ACBN0, self-consistently in PBEsol, without spin or spin–orbit coupling and with no atom moved.", "The band edges were sought on the k-mesh, and at the ground state's own edges and nearest valleys."], "structure": {"cell": {"a": 22.97, "b": 3.851, "c": 7.376, "beta": 93.69}, "sites": [["Tl", "4i", 0.0076, 0, 0.2535], ["Tl", "4i", 0.1614, 0, 0.7854], ["Sn", "4i", 0.3496, 0, 0.7224], ["S", "4i", 0.2172, 0, 0.2815], ["S", "4i", 0.4099, 0, 0.4742], ["S", "4i", 0.4139, 0, 0.9874]], "relaxed_in": "r²SCAN+rVV10", "starting_structure": "a measured one from the Crystallography Open Database"}, "values": {"band_gap_by_ACBN0_in_eV": 1.01, "mean_U_of_the_most_electronegative_anion's_p_shell_by_ACBN0_in_eV": 3.8}, "notes_on_the_results": {"notes": ["Hubbard U: Sn 4d 17.13, Tl1 5d 13.91, Tl2 5d 13.85, S1 3p 3.96, S2 3p 3.76 and S3 3p 3.72 eV. No other shell gets one. A state counts towards a U by its share on that shell, so the U is smaller, often by half, where the shell's band mixes with another.", "Band gap: those U's give 1.01 eV (Quantum ESPRESSO, which checks it, gives 1.02 eV). It is direct. In plain PBEsol, on the same structure, the gap is 0.74 eV."]}, "run_times": {"this_calculation": ["Octopus, PBEsol ACBN0 self-consistent DFT+U ground state with a second run without U (12 atoms, 16 k-points, 50×24×70 real-space grid): 18 min on 16 vCPUs (Intel Xeon)."]}}